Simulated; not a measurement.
{"formula": "Sc2Ag", "space_group": "Pnma", "property": "Bader charges", "method": {"name": "r²SCAN, with Bader's analysis of the density", "program": "our DFT code", "known_error": "In our tests on over 100 crystals, our DFT code's and VASP's mean charges of an element differed by 0.01 e in the median, and by about 0.3 e at most, in perchlorates, where our DFT code's match a calculation with all the electrons."}, "notes": ["A Bader charge is not an oxidation state: in a salt it's usually smaller, and in an alloy it also counts how the atoms share the space.", "Our own script averages the atoms' charges, and gives any maximum of the density on a bond between two like atoms of a non-metal or metalloid to those atoms.", "Electrons between the atoms, as in an electride, count as an atom's unless the density has a maximum there."], "values": {"mean_charges_e": {"Sc": 1.36, "Ag": -2.71}, "mean_basin_volumes_Å3": {"Sc": 13.9, "Ag": 37.4}}, "structure": {"cell": {"a": 6.442, "b": 4.773, "c": 8.472}, "sites": [["Sc", "4c", 0.0188, 0.25, 0.1928], ["Sc", "4c", 0.1574, 0.25, 0.5763], ["Ag", "4c", 0.2348, 0.25, 0.9003]], "relaxed_in": "r²SCAN", "starting_structure": "a calculated one from the Open Quantum Materials Database"}, "ground_state": {"method": "r²SCAN", "program": "our DFT code", "energy_above_hull_meV_per_atom": 0, "magnetic_order": "none"}, "run_times": {"this_property": ["Our DFT code, r²SCAN single point with Bader charges (12 atoms, 360 k-points): 13 s on 16 vCPUs (AMD EPYC)."]}}